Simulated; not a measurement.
{"formula": "CeVAsO", "space_group": "P4/nmm", "property": "orbital make-up of the electronic states", "method": {"name": "r²SCAN, with Löwdin's projections of the states", "program": "our DFT code", "known_error": "In our tests on 61 crystals, our DFT code and VASP agreed within 0.05 eV on a centre and 1 point on a share nine times in ten, but another choice of orbitals often changes a share by 10 to 60% of itself, and typically moves a centre by 0.1 eV, or by 0.3 for an early metal's d and 0.7 for a metal's p."}, "notes": ["Our DFT code projects the states on free atoms' orbitals, made orthogonal by Löwdin's method, and our own script averages over energy, so counts and shares are approximate.", "A shell's centre is the mean energy of the middle 80% of its filled states, over all its element's atoms, and its marks are the means around their 10% and 90% points. Its count includes its share of the bonds, so a formally empty shell has one too.", "What a shell has below the lowest energy that is counted, as in the 2s bands of N, O and F, is left out, so its count can be short.", "Energies are from the Fermi level, and states are counted down to −12 eV, or −17 for As 4s. A shell may have gaps between its marks, so its centre is a mean and needn't be a level. Weight in a distant band can pull a mark far out, and the centre too.", "Densities of states are of both spins, and are converged to about 5%, except beside narrow peaks and in dips. Those at the Fermi level are averaged over about 0.1 eV, so beside a steep edge they take in its tail.", "The rest of the states lies in shells that aren't named, such as most elements' outer s, or in no orbital, as between the atoms. Most metals' empty p shells aren't projected on, so their neighbours' counts and shares take in part of that weight.", "The d shell of Ce is wide enough to take in part of the neighbours' states, so its weight in the filled states and at the Fermi level can be too high.", "These states are calculated without spin–orbit coupling, which would split Ce 4f.", "The remaining notes are on the crystal's structure and ground state.", "r²SCAN leaves the 4f electron of trivalent Ce at the Fermi level, which can make an insulator a metal. A partly filled 4f shell has several states in r²SCAN, and a calculation can end in one that is up to 0.1 eV per atom above the lowest.", "r²SCAN can give a metal moments that are too large, or that the real one lacks, and can choose the wrong order."], "caution": "The crystal's structure or ground state is in some doubt; see the notes after the results.", "structure": {"origin_choice": 2, "cell": {"a": 3.879, "c": 9.093}, "sites": [["Ce", "2c", 0.25, 0.25, 0.3598], ["V", "2a", 0.75, 0.25, 0], ["As", "2c", 0.25, 0.25, 0.8221], ["O", "2b", 0.75, 0.25, 0.5]], "relaxed_in": "r²SCAN", "starting_structure": "a calculated one from the Open Quantum Materials Database"}, "values": {"filled_shells": {"Ce 5d": {"electrons_per_atom": 1.6, "centre_eV": -4.49, "lower_mark_eV": -7.5, "upper_mark_eV": -1.0}, "Ce 4f": {"electrons_per_atom": 1.1, "centre_eV": -1.18, "lower_mark_eV": -4.6, "upper_mark_eV": -0.1}, "V 3d": {"electrons_per_atom": 4.0, "centre_eV": -1.65, "lower_mark_eV": -4.0, "upper_mark_eV": -0.5}, "As 4s": {"electrons_per_atom": 1.5, "centre_eV": -11.33, "lower_mark_eV": -11.8, "upper_mark_eV": -9.6}, "As 4p": {"electrons_per_atom": 3.8, "centre_eV": -3.33, "lower_mark_eV": -4.9, "upper_mark_eV": -2.0}, "O 2p": {"electrons_per_atom": 4.6, "centre_eV": -4.78, "lower_mark_eV": -5.7, "upper_mark_eV": -3.5}}, "states_at_the_fermi_level_per_eV_per_atom": 0.56, "mean_states_per_eV_per_atom_in_ranges_from_the_fermi_level": {"−1.5 to 0 eV": 0.62, "−0.3 to 0 eV": 0.67, "0 to 0.3 eV": 0.52, "0 to 1.5 eV": 2.47}, "shares_at_the_fermi_level_percent": {"Ce 4f": 65, "V 3d": 25, "Ce 5d": 5, "As 4p": 2, "O 2p": 2, "the rest": 2}, "states_at_the_fermi_level_per_eV_per_atom_of_its_element": {"Ce 5d": 0.1, "Ce 4f": 1.46, "V 3d": 0.55, "As 4s": 0.002, "As 4p": 0.049, "O 2p": 0.039}}, "ground_state": {"method": "r²SCAN", "program": "our DFT code", "energy_above_hull_meV_per_atom": 0, "magnetic_order": "ferrimagnetic"}, "notes_on_the_results": {"notes": ["Within 1.5 eV of the Fermi level the density of states, per eV and atom and averaged over about 0.1 eV, is highest (4.85) at +1.10 eV. It stays above half of that from +0.83 to +1.43 eV. Within 1.5 eV of the Fermi level it is lowest (0.14) at the lower end of that range.", "The remaining notes are on the crystal's structure and ground state.", "In its magnetic order, a distortion strains the crystal by up to 0.3%, which is averaged out in the structure that is given."]}, "run_times": {"this_property": ["Our DFT code, r²SCAN single point with density of states (32 atoms, 112 k-points, 576-point k-mesh for the density of states, spin-polarised): 13 min on 16 vCPUs (Intel Xeon)."]}}